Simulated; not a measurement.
{"formula": "ScNiC2", "space_group": "P4/nmm", "property": "phonon-limited electrical resistivity", "method": {"name": "Harmonic phonons and their coupling to the electrons by linear response in r²SCAN, without spin–orbit coupling, and then the Boltzmann equation, whose result our own script scales to the converged plasma energy", "program": "dft", "known_error": "In our tests it gave 0.35 to 1.6 times the measured resistivities of 37 compounds, and typically 0.85 times."}, "notes": ["The mesh of phonons stands for a supercell 12 Å wide. The electrons' smearing of 0.4 eV, with which the phonons were calculated, can hide a weak charge-density wave. For the sums over the Fermi surface, the phonons and their coupling were interpolated onto a much denser mesh.", "The resistivity that is given without an axis is the inverse of the conductivity's mean over directions, the mean free path is a mean too, and the plasma energy a root mean square.", "In our tests on 20 superconductors, λ in r²SCAN was typically 1.5 times the value inferred from experiment.", "The remaining notes are on the crystal's structure and ground state.", "A real form can lie above another if it is made at high pressure or temperature. DFT can also misrank two forms, as r²SCAN puts rutile above anatase, and hcp Co above bcc."], "caution": "Some of these results are doubtful; see the notes after them.", "structure": {"origin_choice": 2, "cell": {"a": 3.347, "c": 7.257}, "sites": [["Sc", "2c", 0.25, 0.25, 0.3429], ["Ni", "2a", 0.75, 0.25, 0], ["C", "2c", 0.25, 0.25, 0.6466], ["C", "2c", 0.25, 0.25, 0.8355]], "relaxed_in": "r²SCAN", "starting_structure": "a calculated one from the Materials Project"}, "values": {"resistivity_300K_microohm_cm": 32, "resistivity_by_axis_300K_microohm_cm": {"a": 33, "c": 31}, "resistivity_rise_300K_percent_per_K": 0.45, "resistivity_77K_microohm_cm": 2.6, "resistivity_of_8nm_wire_along_best_of_three_axes_300K_microohm_cm": 46, "current_weighted_mean_free_path_300K_nm": 4.9, "drude_lifetime_300K_fs": 10, "electronic_thermal_conductivity_by_wiedemann_franz_300K_W_per_m_K": 23, "plasma_energy_eV": 3.9, "plasma_energy_by_axis_eV": {"a": 3.9, "c": 3.9}, "root_mean_square_fermi_speed_1e6_m_per_s": 0.35, "states_of_both_spins_at_fermi_level_per_eV_per_atom": 0.47, "electron_phonon_coupling_lambda": 0.49, "transport_electron_phonon_coupling": 0.56, "phonon_energy_below_which_half_of_the_transport_coupling_lies_meV": 34, "phonon_energy_below_which_half_of_the_resistivity_at_77K_lies_meV": 17}, "ground_state": {"method": "r²SCAN", "program": "dft", "energy_above_hull_meV_per_atom": 19, "magnetic_order": "none"}, "notes_on_the_results": {"notes": ["The density of states is averaged over much less than 0.1 eV, and a mean over that range differs from it.", "In μΩ cm, the resistivity is 1207 times the transport coupling, λ_tr, over the square of the plasma energy in eV, times 0.82 for how fully 300 K excites the phonons, and times 0.88 for the rest: the current favours the states that scatter least, and the bands change within kT of the Fermi level. The rise with temperature and the value at 77 K are by Ziman's formula, which at 77 K lay 10 to 80% above the full Boltzmann equation in our tests.", "The wire is a square one along c, the best of three directions at right angles, whose walls scatter every electron diffusely. Wires in other directions may differ: in our two tests on cubic metals, they gave up to 7% more in NiAl, and about twice as much in ReO₃.", "The mean free path isn't scaled to the converged plasma energy, and its convergence with the mesh for the Fermi surface wasn't checked. With an eighth of the points on the mesh for the Fermi surface, the resistivity comes out within 1%, and the wire's differs by 1%. The full mesh's density of states is within 3% of the converged one. The phonons' own mesh wasn't refined. At q = (0, 0, 0.5), q = (0.5, 0, 0.5) and q = (0.5, 0.5, 0.5) in the reciprocal axes of the cell that is given, where a distortion would double the primitive cell, the phonons are merely interpolated, so an instability there could be missed.", "The remaining notes are on the crystal's structure and ground state.", "The crystal lies 19 meV per atom above another structure of this formula, one built by analogy with a form of LuNiC₂, in space group Amm2."]}, "run_times": {"this_property": ["r²SCAN single point, 2 runs (8 atoms): 5 s (100 k-points) and 10 s (1,152 k-points) on 4 vCPUs (AMD EPYC).", "r²SCAN relaxation (8 atoms, 486 k-points, 5 steps): 12 s on 4 vCPUs (AMD EPYC).", "r²SCAN DFPT electron–phonon coupling with its ground state, Boltzmann resistivity and Eliashberg equations (8 atoms, 432 k-points, 16-point q-mesh, 8,192-point fine k- and q-mesh): 18 min on 60 vCPUs (Intel Xeon).", "Together these used 18 vCPU-hours."]}}